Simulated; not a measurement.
{"formula": "Cu4ScSe4", "space_group": "I-42m", "property": "optical response and colour of a metal", "method": {"name": "r²SCAN", "program": "dft", "known_error": "In our tests on 21 metals, its reflectance near 633 nm missed the measured one by 4 percentage points in the median, but by 19 to 28 in copper, TiN and AuAl₂, and in an earlier test by 38 in VN."}, "notes": ["The spectrum is that of independent particles, without local fields or spin–orbit coupling. The free electrons' damping isn't calculated, but taken as 0.1 eV. The transitions between bands are smeared by 0.1 eV, and their lifetimes, which would smooth peaks and dips, are left out.", "A reflectance is a flat surface's at normal incidence, and the colour is that of its mirror reflection in daylight. They and ε are means over polarisations. The film is free-standing and has that mean ε, and the sunlight is AM1.5G. The sphere is far smaller than the wavelength, and a value for a range is a mean over photon energy.", "r²SCAN puts the filled d bands of Cu too high, so any transitions from them begin too low, in a true metal by some tenths of an eV.", "The lowest plasmon is taken as the first energy at which ε₁ rises through zero with an ε₂ under 2, or under 5 if that zero is sharp. The strongest peak of energy loss can lie far higher. Over 8 eV ε₁ often grazes zero, so the plasmon can be many eV wide, and another zero could have counted. Its energy hasn't been tested against measurement."], "values": {"unscreened_plasma_energy_of_free_electrons_eV": 2.39, "polarisation_of_plasmon_and_onset": "none, as they are those of the mean ε", "lowest_plasmon_eV": 15.34, "interband_onset_eV": null, "reflectance_percent": {"450 nm": 33, "550 nm": 24, "633 nm": 21, "650 nm": 20}, "permittivity_at_633_nm": {"ε1": 7.1, "ε2": 0.55}, "interband_ε2": {"0.5 eV": 12, "0.75 eV": 3.7, "1 eV": 1.9, "1.25 eV": 1.1, "1.5 eV": 0.64, "2 eV": 0.58, "3 eV": 7.9, "5 eV": 5.7}, "colour_CIELAB": {"L*": 56, "a*": 0, "b*": -12, "C*": 12}, "sunlight_absorbed_by_an_opaque_piece_percent": 73, "daylight_through_a_10_nm_film_percent": 78, "width_of_hyperbolic_range_eV": 0.0, "absorption_of_a_small_sphere_in_water_um2_per_um3": {"400 to 700 nm": 3.4, "700 to 1350 nm": 7.6}, "mean_interband_ε2_from_800_to_2500_nm": 2.8}, "structure": {"cell": {"a": 5.667, "c": 11.398}, "sites": [["Cu", "4c", 0, 0.5, 0], ["Cu", "4e", 0, 0, 0.2459], ["Sc", "2a", 0, 0, 0], ["Se", "8i", 0.2418, 0.2418, 0.3718]], "relaxed_in": "r²SCAN", "starting_structure": "a calculated one from the Alexandria database"}, "ground_state": {"method": "r²SCAN", "program": "dft", "energy_above_hull_meV_per_atom": 85, "magnetic_order": "none"}, "notes_on_the_results": {"notes": ["The mean ε₁ first rises through zero at 1.08 eV, but with an ε₂ of 2.0 that is too damped to count as a plasmon. With such a loss a zero counts only if its width is under a fifth of its energy, and this one's width is 0.28 eV, which depends on the assumed damping. The lowest zero that is sharp, or has little loss, is the plasmon at 15.34 eV. By axis, the lowest plasmons are: 1.10 eV across c and none under 8 eV (a zero at 1.03 eV is too damped) along c.", "Up to 8 eV, the mean ε₂ of the transitions between bands has local peaks of 11 at 3.5 eV and 7.7 at 6.2 eV. It is already over 1 at 0.3 eV, the lowest energy that is looked at, so no onset is given. But it falls under 1 higher up. Counting only energies below 5 eV, it stays there longest from 1.34 eV, and that stretch ends at 2.39 eV. A clear window, in which it stays under 1 just above the plasmon, is looked for only where the plasmon lies under 5 eV.", "Between 0.5 and 5 eV, a small sphere of it in water absorbs with its most prominent peak at 0.92 eV, where its cross-section for each volume is 29 μm² per μm³ and ε is −3.1 + 3.2i for the polarisation that absorbs most. By 5 eV that cross-section has risen further, to 40. The sphere's plasmon needs ε₁ near −3.5 and a small ε₂.", "From 6.70 eV to 6.82 eV, ε₁ is negative for one polarisation and positive for another, and that is the widest of several such stretches. But to count as hyperbolic it has to be larger in size than ε₂ in both, and no such range is 0.05 eV wide. Within that stretch it comes nearest at 6.76 eV, where ε is 0.89 + 6.6i across c and −0.15 + 6.0i along c."]}, "run_times": {"this_property": ["r²SCAN single point with independent-particle optics (9 atoms, 392 k-points, 196-point k-mesh for the optics, 134 bands, k·p interpolation between the k-points): 2.3 min on 4 vCPUs (Intel Xeon)."]}}